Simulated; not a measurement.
{"formula": "NiIr", "space_group": "R-3m", "property": "Mössbauer parameters", "of": {"nucleus": "193Ir"}, "method": {"name": "r²SCAN", "program": "dft", "known_error": "These runs use the DFT code's usual PAW data, as the ground state did."}, "notes": ["The hyperfine field rests on the calculated magnetic order, leaves out its orbital and dipolar parts, which can be as large, and isn't given as a value. It has hardly been tested at this nucleus, and may be several times off.", "Spin–orbit coupling is left out, which can move the gradients at and beside Ir. In our tests it moved some heavy elements' by next to nothing, and Bi's in Bi₂Se₃ by over half.", "The gradients are those of the magnetic state, whose order, uneven filling of the orbitals or slight distortion can give a site a gradient or an asymmetry that the structure's symmetry forbids.", "The remaining notes are on the crystal's structure and ground state.", "r²SCAN can give a metal moments that are too large, or that the real one lacks, and can choose the wrong order."], "values": {"sites": {"Ir": {"isomer_shift_mm_per_s": 0.46, "quadrupole_splitting_mm_per_s": 0.77, "Vzz_1e21_V_per_m2": 5.01, "asymmetry": 0, "Vzz_axis": "along c", "contact_hyperfine_field_T": null}}}, "structure": {"cell": {"a": 2.655, "c": 24.994}, "sites": [["Ni", "6c", 0, 0, 0.128], ["Ir", "6c", 0, 0, 0.3784]], "relaxed_in": "r²SCAN", "starting_structure": "a calculated one from the Alexandria database"}, "ground_state": {"method": "r²SCAN", "program": "dft", "energy_above_hull_meV_per_atom": 90, "magnetic_order": "antiferromagnetic"}, "notes_on_the_results": {"notes": ["The parameters are for atoms at rest. Velocities are for the γ ray of 73 keV. The splitting has the sign of eQVzz, for the ground level's tabulated quadrupole moment Q of +751 mb (Stone, IAEA, INDC(NDS)-0833, 2021).", "At Ir, a coarser mesh of k-points changes the quadrupole splitting by 0.07 mm/s.", "At Ir the calculation gives a contact hyperfine field of size 10.2 T.", "By Löwdin's projections in the DFT code, Ir's d orbitals hold 7.92 electrons, and dxy + dx²−y² − (dxz + dyz)/2 − dz² is −0.12, with z along the axis of Vzz. These counts move charge from anions to cations, so they compare only between sites with like neighbours, and to about 0.03 electron. A positive imbalance makes Vzz more positive, but uneven p orbitals, which aren't counted, often outweigh it.", "The isomer shift is against Ir metal, from the density at the nucleus by a straight line that is fitted to the measured shifts of 7 sites. So few sites make the known error itself unsure, and five of them are complex ions, which we calculated in salts of our own choice.", "The remaining notes are on the crystal's structure and ground state.", "The crystal lies 90 meV per atom above another structure of this formula, one from Alexandria in space group I4_1/amd."]}, "run_times": {"this_property": ["r²SCAN single point with electric field gradients, 3 runs (8 atoms, 4,096 k-points, spin-polarised): 1.9 to 2.1 min each on 16 vCPUs (Intel Xeon), summing to 6.0 min.", "r²SCAN search for the lowest filling of the orbitals with electric field gradients (8 atoms, 4,096 k-points, spin-polarised): 2.1 min on 16 vCPUs (Intel Xeon).", "r²SCAN single point with electric field gradients on a coarser k-mesh as a check (8 atoms, 1,728 k-points, spin-polarised): 2.0 min on 4 vCPUs (Intel Xeon).", "r²SCAN single point (8 atoms, 2,700 k-points, spin-polarised): 95 s on 16 vCPUs (Intel Xeon).", "Together these used 2.7 vCPU-hours."]}}